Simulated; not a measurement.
{"formula": "Sc2Hf3ZrN6", "space_group": "C2/m", "property": "Bader charges", "method": {"name": "r²SCAN, with Bader's analysis of the density", "program": "our DFT code", "known_error": "In our tests on over 100 crystals, our DFT code's and VASP's mean charges of an element differed by 0.01 e in the median, and by about 0.3 e at most, in perchlorates, where our DFT code's match a calculation with all the electrons."}, "notes": ["A Bader charge is not an oxidation state: in a salt it's usually smaller, and in an alloy it also counts how the atoms share the space.", "Our own script averages the atoms' charges, and gives any maximum of the density on a bond between two like atoms of a non-metal or metalloid to those atoms.", "Electrons between the atoms, as in an electride, count as an atom's unless the density has a maximum there.", "The values leave out spin–orbit coupling."], "structure": {"cell": {"a": 5.541, "b": 9.604, "c": 5.54, "beta": 109.48}, "sites": [["Sc", "4g", 0, 0.1672, 0], ["Hf", "2c", 0, 0, 0.5], ["Hf", "4h", 0, 0.3316, 0.5], ["Zr", "2b", 0, 0.5, 0], ["N", "4i", 0.2494, 0, 0.2568], ["N", "8j", 0.247, 0.1683, 0.7456]], "relaxed_in": "r²SCAN", "starting_structure": "a calculated one from the Alexandria database"}, "values": {"mean_charges_e": {"Sc": 1.76, "Hf": 2.13, "Zr": 1.97, "N": -1.98}, "mean_basin_volumes_Å3": {"Sc": 8.9, "Hf": 10.9, "Zr": 11.6, "N": 12.8}}, "ground_state": {"method": "r²SCAN", "program": "our DFT code", "energy_above_hull_meV_per_atom": 13, "magnetic_order": "none"}, "run_times": {"this_property": ["Our DFT code, r²SCAN single point with Bader charges (12 atoms, 648 k-points): 14 s on 16 vCPUs (AMD EPYC)."]}}